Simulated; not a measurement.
{"formula": "CoPt3", "space_group": "Pmm2", "property": "optical response and colour of a metal", "method": {"name": "r²SCAN", "program": "dft", "known_error": "In our tests on 21 metals, its reflectance near 633 nm missed the measured one by 4 percentage points in the median, but by 19 to 28 in copper, TiN and AuAl₂, and in an earlier test by 38 in VN."}, "notes": ["The spectrum is that of independent particles, without local fields or spin–orbit coupling. The free electrons' damping isn't calculated, but taken as 0.1 eV. The transitions between bands are smeared by 0.1 eV, and their lifetimes, which would smooth peaks and dips, are left out.", "A reflectance is a flat surface's at normal incidence, and the colour is that of its mirror reflection in daylight. They and ε are means over polarisations. The film is free-standing and has that mean ε, and the sunlight is AM1.5G. The sphere is far smaller than the wavelength, and a value for a range is a mean over photon energy.", "These are the figures of the magnetic order that is given, and can change much with that order. The plasma energy and colour can be far off if the moments are false.", "The lowest plasmon is taken as the first energy at which ε₁ rises through zero with an ε₂ under 2, or under 5 if that zero is sharp.", "The remaining notes are on the crystal's structure and ground state.", "r²SCAN puts the magnetic metals Cr, Fe and Co too low in energy beside many of their compounds, so one that has been made can seem unstable, most of all where that element is among its competing phases.", "r²SCAN can give a metal moments that are too large, or that the real one lacks, and can choose the wrong order."], "caution": "The crystal's structure or ground state is in some doubt; see the notes after the results.", "values": {"unscreened_plasma_energy_of_free_electrons_eV": 5.78, "least_unscreened_plasma_energy_over_polarisations_eV": 4.92, "polarisation_of_plasmon_and_onset": "along a", "lowest_plasmon_eV": null, "interband_onset_eV": null, "reflectance_percent": {"450 nm": 63, "550 nm": 68, "633 nm": 70, "650 nm": 70}, "permittivity_at_633_nm": {"ε1": -15, "ε2": 26}, "interband_ε2": {"0.5 eV": 128, "0.75 eV": 76, "1 eV": 55, "1.25 eV": 41, "1.5 eV": 34, "2 eV": 24, "3 eV": 14, "5 eV": 6.1}, "plasmonic_quality_−ε1/ε2_at_633_nm": 0.59, "colour_CIELAB": {"L*": 86, "a*": -1, "b*": 4, "C*": 4}, "sunlight_absorbed_by_an_opaque_piece_percent": 28, "daylight_through_a_10_nm_film_percent": 17, "width_of_hyperbolic_range_eV": 0.0, "absorption_of_a_small_sphere_in_water_um2_per_um3": {"400 to 700 nm": 13, "700 to 1350 nm": 3.0}, "mean_interband_ε2_from_800_to_2500_nm": 61}, "structure": {"cell": {"a": 2.744, "b": 4.507, "c": 4.716}, "sites": [["Co", "1a", 0, 0, 0], ["Pt", "1b", 0, 0.5, 0.3247], ["Pt", "1c", 0.5, 0, 0.4922], ["Pt", "1d", 0.5, 0.5, 0.8299]], "relaxed_in": "r²SCAN", "starting_structure": "a calculated one from the Alexandria database"}, "ground_state": {"method": "r²SCAN", "program": "dft", "energy_above_hull_meV_per_atom": 102, "magnetic_order": "ferromagnetic", "kind_of_order_is_decided_in_this_method": false}, "notes_on_the_results": {"notes": ["The free electrons' plasma energy is 5.78 eV (6.9 along a, 4.9 along b and 5.4 along c). The plasmon is given for light polarised along a, where the crystal conducts best. That polarisation's ε₁ first rises through zero at 6.57 eV, but with an ε₂ of 3.7 that is too damped to count as a plasmon. With such a loss a zero counts only if its width is under a fifth of its energy, and this one's width is 3.52 eV. That polarisation has no plasmon up to 24 eV.", "For light polarised along a, the ε₂ of the transitions between bands is already over 1 at 0.3 eV, the lowest energy that is looked at, so no onset is given.", "At 633 nm, depending on the polarisation, it reflects 73% along a, 71% along b and 67% along c, a contrast of 6 points.", "The absorption of a small sphere of it in water has no strong, clear peak between 0.5 and 5 eV, but rises to 88 μm² per μm³ by 5 eV. The sphere's plasmon needs ε₁ near −3.5 and a small ε₂.", "The remaining notes are on the crystal's structure and ground state.", "The crystal lies 102 meV per atom above another structure of this formula, a measured one (COD 1524398) in space group Pm-3m.", "The magnetic order is undecided, since the lowest states are too close to rank with confidence."]}, "run_times": {"this_property": ["r²SCAN single point with independent-particle optics (4 atoms, 3,400 k-points, 1,700-point k-mesh for the optics, 79 bands, k·p interpolation between the k-points, spin-polarised): 2.6 min on 16 vCPUs (Intel Xeon)."]}}